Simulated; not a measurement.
{"formula": "YAl3N4", "space_group": "Cm", "property": "a dopant's or impurity's charge states, levels and formation energy", "of": {"defect": "La on Y's site"}, "series": ["Guests on Y's site in YAl3N4 (Cm)", "La on Y's site in different crystals"], "results": {"r²SCAN": {"method": {"name": "r²SCAN supercell at one k-point, searched from several starting structures in PBEsol, corrected for its size, and set against HSE06's band edges, with the energies of the states that are stable or nearly so from a larger supercell of 144 atoms", "program": "VASP 6.6.1 for the supercells and the alignment of the band edges, and our DFT code for the host's permittivities, gap in HSE06 and competing phases, with our own scripts for the search, the relaxations and the size correction", "known_error": "As it's run here, against 16 measured levels of s and p elements on a site (12 in Si or Ge), this method was 0.09 eV off on average, or 7% of the gap (34% at worst), where guessing mid-gap is 31% off. That passed our mark. It gave no value for 2 more. The tests of the method as it's run here weren't blind: the calculation, and our rules for which values count, were refined after results on those cases had been seen, though nothing was fitted to them. Localised holes have come out as much as 0.8 eV too deep, which for Zn in Ga₂O₃ was 108% of the measured depth. Formation energies were checked only for 8 interstitial 3d metals in Si, and were 0.43 eV (16%) from measured ones on average, and mostly too low.", "formation_energies": "They are VASP's, all raised by 0.05 eV, which is our DFT code's difference from it on single points at a charge of 0, each with its own elements. That is because VASP's PAW files here are lighter."}, "values": {"host_band_gap_in_HSE06_eV": 3.71, "stable_charges": [1, 0], "transition_levels": [{"charges": "+1/0", "rests_on": "the carrier's orbital in the distorted cell without it, which avoids self-interaction", "above_valence_band_eV": 0.63, "below_conduction_band_eV": 3.08, "kind": "hole localised at the defect"}], "formation_energy_with_fermi_level_at_valence_band_top_eV": {"+2": 1.09, "+1": 0.34, "0": 0.97, "-1": 5.44}, "formation_energy_with_fermi_level_in_mid_gap_eV": 0.97, "growth_for_these_energies": {"favours_the_defect": "most", "chemical_potentials_from_elements_at_0_K_eV": {"La": -2.05, "Y": -2.89}, "in_equilibrium_with": ["the phases into which the crystal would decompose, in its place", "solid La₂AlN₃ (structure by analogy)", "solid AlN from the Materials Project", "solid YN from the Materials Project"]}, "unpaired_electrons": {"+1": 1, "0": 0}, "capture_of_a_carrier": {"charge_before": 1, "captures": "electron", "zero_phonon_line_eV": 3.08, "relaxation_energy_eV": 0.66, "mean_phonon_energy_meV": 66, "huang_rhys_factor": 10.1, "classical_barrier_to_nonradiative_capture_eV": 2.2, "emission_peak_if_radiative_eV": 2.42, "emission_width_at_300_K_eV": 0.53}}, "bader_charges": {"method": "Bader's partition of r²SCAN's density in our DFT code, on VASP's structures and spins, in units of e. They are usually much smaller than formal charges.", "by_the_cell's_charge": {"0": {"guest": 1.75, "atom_that_it_replaces": 1.93, "nearest_neighbours": [{"element": "N", "count": 4, "mean_charge": -2.23, "in_the_perfect_crystal": -2.27}]}}}, "second_code": {"method": "Our DFT code repeated the stable states in r²SCAN as single points on VASP's structures and spins, with its own PAW files and its own energies of the elements. It then searched each for a lower electronic state, with the spin free and the atoms held. The structures, the band edges, any change in a larger supercell and any hydrogen-like estimate are taken from the first calculation, so those aren't checked. For a localised carrier only the closed shell at its structure was repeated, since its energy is taken from that.", "levels_above_valence_band": {"(+1/0)": {"VASP_eV": 0.63, "dft_eV": 0.63, "difference_as_percent_of_the_gap": 0.0}}, "formation_energy_from_the_elements_in_mid_gap": {"VASP_eV": 1.75, "dft_eV": 1.81, "difference_as_percent": 3.1}, "search_by_charge": {"0": "It found no state more than 0.05 eV lower."}}}, "HSE06": {"method": {"name": "HSE06 supercell at one k-point, with the atoms relaxed from where r²SCAN left them after a search in PBEsol, and corrected for its size, with r²SCAN's changes of energy in a larger supercell of 144 atoms", "program": "Our DFT code, after the semilocal runs in VASP 6.6.1, with our own scripts for the search, the relaxations and the size correction", "known_error": "As it's run here, against 18 measured levels of s and p elements on a site (13 in Si or Ge), this method was 0.08 eV off on average, or 9% of the gap (36% at worst), and mostly too high, where guessing mid-gap is 32% off. That passed our mark. The tests of the method as it's run here weren't blind: the calculation, and our rules for which values count, were refined after results on those cases had been seen, though nothing was fitted to them. It usually binds a localised hole less deeply than the study in r²SCAN does."}, "values": {"host_band_gap_eV": 3.73, "stable_charges": [1, 0], "transition_levels": [{"charges": "+1/0", "above_valence_band_eV": 0.51, "below_conduction_band_eV": 3.22}], "capture_of_a_carrier": {"charge_before": 1, "captures": "electron", "zero_phonon_line_eV": 3.22, "relaxation_energy_eV": 0.84, "mean_phonon_energy_meV": 68, "huang_rhys_factor": 12.3, "classical_barrier_to_nonradiative_capture_eV": 1.68, "emission_peak_if_radiative_eV": 2.38, "emission_width_at_300_K_eV": 0.61}}}, "DD-RSH-CAM": {"method": {"name": "DD-RSH-CAM supercell at one k-point, with the atoms relaxed from where r²SCAN left them after a search in PBEsol, and corrected for its size, with r²SCAN's changes of energy in a larger supercell of 144 atoms", "program": "Our DFT code, after the semilocal runs in VASP 6.6.1, with our own scripts for the search, the relaxations and the size correction", "known_error": "As it's run here, against 16 measured levels of s and p elements on a site (13 in Si or Ge), this method was 0.10 eV off on average, or 10% of the gap (42% at worst), and mostly too high, where guessing mid-gap is 31% off. That passed our mark. It gave no value for 2 more. The tests of the method as it's run here weren't blind: the calculation, and our rules for which values count, were refined after results on those cases had been seen, though nothing was fitted to them. Localised holes have come out over 1 eV too deep, which for Li in MgO is over 150% of the measured depth."}, "values": {"host_band_gap_eV": 4.26, "stable_charges": [1, 0], "transition_levels": [{"charges": "+1/0", "above_valence_band_eV": 1.0, "below_conduction_band_eV": 3.26}]}}}, "formation_energy_from_the_elements_in_mid_gap": {"about": "The guest comes from its element at 0 K, and any atom that it replaces returns to its own, so no compound limits their chemical potentials. The Fermi level is in the middle of HSE06's gap, and each method has its own lowest charge there. The elements have r²SCAN's structures and magnetic orders in each method, but for weak moments and moves worth under 0.05 eV, and any change that r²SCAN found in a larger supercell is added in each. Unless it's noted otherwise, the r²SCAN and rev-vdW-DF2 values are VASP's, shifted by our DFT code's difference from it on single points in r²SCAN. The HSE06 value comes from the same code and supercells as its levels, with no dispersion forces. The rev-vdW-DF2 value comes from single points in VASP on r²SCAN's structures and spins, at each charge within 0.5 eV of the lowest in r²SCAN. HSE06's and rev-vdW-DF2's formation energies haven't been checked against measurements. HSE06's value rests on elemental La and Y, and a hybrid is poorly suited to a metal with partly filled d bands.", "r²SCAN": {"program": "VASP, shifted towards our DFT code", "charge": 0, "energy_eV": 1.81}, "HSE06": {"program": "our DFT code", "charge": 0, "energy_eV": 1.79, "by_charge_with_fermi_level_at_valence_band_top_eV": {"+1": 1.28, "0": 1.79}}, "rev-vdW-DF2": {"program": "VASP, shifted towards our DFT code", "charge": 0, "energy_eV": 1.8}, "agreement": {"on_the_sign": "they agree", "spread_eV": 0.02, "spread_as_percent_of_the_mean_size": 1}}, "explaining_quantities": {"about": "These are for the first supercell, and the charges that came out stable, except those whose energy is only an estimate. Each functional relaxes from the last one's structure, and stops once it's predicted to gain under 8 meV more (16 in r²SCAN, after its first step), so distances may be a few hundredths of an Å off its own minimum, or still the last one's. One k-point can split bonds that should be equal, by as much as 6% for a soft centre in a narrow gap, and so a splitting of that size doesn't show a real distortion. A guest's move off its site may be false too. Orbitals are Kohn–Sham ones at the supercell's one k-point, which misses the band edges, and count from that functional's own valence-band top with no correction for the cell's charge, so they aren't transition levels. The nearest atoms needn't all be bonded.", "host_band_edges_on_r²SCAN's_structure_with_the_mean_potentials_aligned": {"r²SCAN": {"valence_band_top_eV": 0.0, "conduction_band_bottom_eV": 2.99}, "HSE06": {"valence_band_top_eV": -0.67, "conduction_band_bottom_eV": 3.04}}, "host_static_permittivity_in_r²SCAN_principal_values": [9.7, 9.8, 11.6], "r²SCAN": {"moments_and_shares": "within VASP's atomic spheres", "nearest_atoms_of_the_replaced_atom_Å": {"N": [2.13, 2.13, 2.2, 2.21]}, "by_charge": {"+1": {"nearest_atoms_Å": {"N": [2.19, 2.19, 2.31, 2.34]}, "guest_off_its_site_Å": 0.22, "largest_move_of_a_host_atom_Å": 0.25, "percent_of_the_trapped_carrier_on_the_guest": 16}, "0": {"nearest_atoms_Å": {"N": [2.22, 2.22, 2.31, 2.31]}, "guest_off_its_site_Å": 0.05, "largest_move_of_a_host_atom_Å": 0.14, "the_cell's_moment_μB": 0, "highest_filled_orbital": {"eV": 0.17, "percent_on_the_guest": 11}, "lowest_empty_orbital": {"eV": 3.65, "percent_on_the_guest": 16}}}}, "HSE06": {"moments_and_shares": "Hirshfeld's and Voronoi's, in our DFT code", "nearest_atoms_of_the_replaced_atom_Å": {"N": [2.12, 2.12, 2.19, 2.21]}, "by_charge": {"+1": {"nearest_atoms_Å": {"N": [2.19, 2.19, 2.32, 2.35]}, "guest_off_its_site_Å": 0.19, "largest_move_of_a_host_atom_Å": 0.29, "the_cell's_moment_μB": 1, "moment_on_the_guest_μB": 0.09, "highest_filled_orbital": {"eV": 0.03, "percent_on_the_guest": 5}, "lowest_empty_orbital": {"eV": 1.57, "percent_on_the_guest": 9}}, "0": {"nearest_atoms_Å": {"N": [2.22, 2.22, 2.31, 2.32]}, "guest_off_its_site_Å": 0.04, "largest_move_of_a_host_atom_Å": 0.14, "the_cell's_moment_μB": 0, "highest_filled_orbital": {"eV": 0.16, "percent_on_the_guest": 7}, "lowest_empty_orbital": {"eV": 4.45, "percent_on_the_guest": 5}}}}, "DD-RSH-CAM": {"moments_and_shares": "Hirshfeld's and Voronoi's, in our DFT code", "nearest_atoms_of_the_replaced_atom_Å": {"N": [2.12, 2.12, 2.19, 2.21]}, "by_charge": {"+1": {"nearest_atoms_Å": {"N": [2.19, 2.19, 2.32, 2.32]}, "guest_off_its_site_Å": 0.17, "largest_move_of_a_host_atom_Å": 0.26, "the_cell's_moment_μB": 1, "moment_on_the_guest_μB": 0.09, "highest_filled_orbital": {"eV": 0.02, "percent_on_the_guest": 5}, "lowest_empty_orbital": {"eV": 2.45, "percent_on_the_guest": 10}}, "0": {"nearest_atoms_Å": {"N": [2.22, 2.22, 2.31, 2.33]}, "guest_off_its_site_Å": 0.03, "largest_move_of_a_host_atom_Å": 0.14, "the_cell's_moment_μB": 0, "highest_filled_orbital": {"eV": 0.15, "percent_on_the_guest": 7}, "lowest_empty_orbital": {"eV": 5.08, "percent_on_the_guest": 3}}}}}, "structure": {"host": {"relaxed_in": "r²SCAN", "relaxed_by": "our DFT code", "cell": {"a": 11.845, "b": 3.271, "c": 5.736, "beta": 118.34}, "sites": [["Y", "2a", 0, 0, 0], ["Al", "2a", 0.2359, 0, 0.8852], ["Al", "2a", 0.4979, 0, 0.4855], ["Al", "2a", 0.7508, 0, 0.414], ["N", "2a", 0.053, 0, 0.6809], ["N", "2a", 0.3036, 0, 0.2896], ["N", "2a", 0.5731, 0, 0.2669], ["N", "2a", 0.7878, 0, 0.784]], "starting_structure": "an ordered model of a disordered alloy, made by putting other elements into a structure from the Materials Project or the Crystallography Open Database and relaxing it with the learned potential PET-OMat"}, "defect_in_r²SCAN": {"supercell_vectors_Å": [[0.0, -9.812, 0.0], [9.133, 0.0, 5.029], [-8.634, -4.906, 5.067]], "the_16_nearest_atoms_from_the_guest_by_charge_Å": {"+1": [["N", 0.38, 1.68, 1.36], ["N", 0.38, -1.68, 1.36], ["N", -1.91, 0.0, -1.3], ["N", 1.67, 0.0, -1.64], ["Al", -1.13, 1.66, 2.44], ["Al", -1.13, -1.67, 2.45], ["Al", -2.69, 1.72, -0.64], ["Al", -2.69, -1.72, -0.64], ["Y", 0.23, 3.28, -0.04], ["Y", 0.23, -3.28, -0.04], ["Al", -1.11, 0.0, -3.11], ["N", 3.02, 0.0, 1.42], ["Al", 3.29, 0.0, -0.63], ["Al", 2.09, 1.65, 2.06], ["Al", 2.09, -1.65, 2.06], ["Al", 1.59, 1.63, -2.64]], "0": [["N", 0.21, -1.7, 1.41], ["N", 0.21, 1.7, 1.41], ["N", 1.59, 0.0, -1.67], ["N", -2.01, 0.0, -1.15], ["N", 2.84, 0.0, 1.45], ["Al", 3.16, 0.0, -0.61], ["Al", -1.3, -1.65, 2.48], ["Al", -1.3, 1.66, 2.48], ["Y", 0.04, -3.26, 0.0], ["Y", 0.04, 3.27, 0.0], ["Al", -1.36, 0.0, -2.99], ["Al", 1.91, -1.65, 2.11], ["Al", 1.92, 1.66, 2.11], ["Al", -2.81, -1.64, -0.6], ["Al", -2.81, 1.65, -0.6], ["Al", 1.43, -1.63, -2.62]]}}}, "notes": {"on all the methods": ["Charges from +2 to −2 were calculated, in a supercell of 72 atoms whose images lie 9.8 Å apart. There, at one mean-value k-point, away from Γ, VASP relaxed 31 defect structures with PBEsol, and then, with r²SCAN, the best at each charge that the defect held. A relaxation stops, often at its first step in the second functional, once it is predicted to gain under 4 meV more in the first or 8 meV in the second (16 after its first step), and that gain is counted. One that runs out of steps may have up to 50 meV left. The size correction (after Kumagai and Oba) uses a static permittivity of 9.7 to 11.6 by axis. Of the structures in PBEsol, 4 began from random distortions, at a charge of 0. Where PBEsol left other forms near the best there, the lowest few were relaxed in r²SCAN too. Last, one in PBEsol began from the best structure of a nearby charge. That stage found no clearly lower state that is counted.", "An electron that might trap itself beside it wasn't sought.", "Only the nearest neighbours are listed, so longer bonds may be left out.", "Every value leaves out spin–orbit coupling, which in r²SCAN hardly changes the host's gap.", "The host was relaxed with its symmetry kept. On a coarser k-mesh that both codes took, VASP's gap with the supercell's PAW files differs from our DFT code's in HSE06 by −0.021 eV (−0.6%), and in DD-RSH-CAM by −0.032 eV (−0.8%).", "DD-RSH-CAM's share of exact exchange comes from the electronic permittivity in r²SCAN, and wasn't made self-consistent. Fitted to the screening in the random-phase approximation on r²SCAN's bands, its inverse range is 1.39 Å⁻¹.", "The search can still miss a lower structure. In 91 settled defects of a random sample, twelve further random starting structures at each charge that they held lowered the least energy at some Fermi level by over 0.1 eV in 11, in r²SCAN's first supercell. The median of those falls was 0.4 eV (17% of the gap), and the largest 1.9 eV. Counting unstable charges too, 27 of 424 states fell by over 0.1 eV. This record's values include no such further random structures.", "To scale any error here, 0.1 eV is 2.7% of this crystal's gap in HSE06. The tests and other runs of ours that the methods' notes cite mostly used earlier builds of the programs."], "on r²SCAN": ["Aligned by the mean electrostatic potential, HSE06's valence-band top lies 0.67 eV below r²SCAN's, and its conduction-band bottom 0.05 eV above r²SCAN's, whose gap is 2.99 eV with the supercell's settings. Unless it is said below, a deep level stays put while those edges move, so its depth changes by that edge's shift.", "With r²SCAN, VASP also relaxed the states that are stable or nearly so in a larger supercell, of 144 atoms whose images lie 12.4 Å apart, and corrected them likewise. That changed their energies by +0.16 eV at +2, −0.02 eV at +1 with the hole trapped and −0.01 eV at 0. The results include those changes, while the structures and the relaxation that follows a capture are the first cell's. Any other charge takes the change of the nearest one that was repeated without a trapped carrier. Counting from the valence-band top, the first cell alone gave (+1/0) at 0.62 eV.", "At the level (+1/0) the hole is localised on a single N (one with 3 Al and 1 La neighbours). Its energy is taken from the orbital that it empties, in the distorted cell with that orbital filled, since r²SCAN would spread it out, and moves with the valence-band top from r²SCAN to HSE06.", "At a charge of 0, it has 4 N at 2.22 to 2.31 Å, where Y had 4 N at 2.12 to 2.21 Å. At a charge of +1 the defect has the localised hole. 46% of its orbital is on one N, with 16% on one La and 10% on another N nearby. The first N's 3 bonds to Al, of 1.91 to 1.94 Å, lengthen by between 0.03 and 0.09 Å, and its bond to La, of 2.31 Å, hardly changes.", "At a charge of +2 it or the atoms near it can rearrange, but the best such structure that was found misses being stable by 0.75 eV where it comes nearest: it has 4 N at 2.20 to 2.36 Å, where Y had 4 N at 2.12 to 2.21 Å, and lies 0.3 Å off the site, and one N atom has moved 1.2 Å off its site, and two N have formed a bond of 1.57 Å.", "These energies put the crystal 276 meV per atom above its competing phases of other formulas, so it is taken as level with them, which narrows the chemical potentials' range or fixes them.", "At a charge of +1 the defect can capture an electron from the conduction-band bottom, which frees 3.08 eV. The atoms then move, by 2.4 amu^½ Å in mass-weighted distance, and give 0.66 eV to phonons, so the emission peaks at 2.42 eV. Of that relaxation, 0.19 eV is the correction for the cell's size, mostly for the ions' polarisation beyond it. The motion and its forces are only those within the cell. By the forces that set off that motion, the phonons' mean energy is 66 meV, and so the Huang–Rhys factor is 10. That makes the band 0.49 eV wide at half its height in the cold, and 0.53 eV at 300 K. The two states' parabolas cross 2.2 eV up, which is the classical barrier to capture without light. Any error in HSE06's gap passes into these energies. Stiff modes rule the phonons' mean energy, so the Huang–Rhys factor is a lower bound. In our tests of an earlier version of this method in GaN, emission peaks were 0.15 to 0.9 eV too low, or 4 to 26% of its gap.", "Where La has a partly filled d or f shell, its levels are less sure, since r²SCAN misplaces such a shell.", "By this method a hole also traps itself in the perfect crystal, by perhaps 0.18 eV, so no more than the rest of its depth binds it to the defect.", "With the Fermi level at the valence-band top, the formation energy is 10.23 eV at a charge of −2. By these runs that charge is never stable, and in a larger cell the defect may not keep it.", "N₂ is taken as no richer than at 1000 K and 1 bar, and all else is at 0 K. No growth is in equilibrium with so unstable a crystal. ", "At a charge of −1, where it isn't stable, the last carriers may be the band's own, which only so small a cell holds near the defect. HSE06 often makes so wide a gap too narrow, by a few tenths of an eV or, in the widest, by over 2 eV, so levels may lie further from one edge or both than is given, and one just inside the true gap may be missed. The edges' error also passes into the formation energies of charged states, and of those with a shallow or localised carrier.", "The chemical potentials rest on energies at 0 K in r²SCAN, by our DFT code, of the elements, the host and any competing phases, each relaxed within its symmetry and searched for lower magnetic states in small cells. Those phases were picked from lists of known and predicted crystals by earlier calculations and learned potentials' estimates, so one may have been missed. Unmeasured cells that seem to be only the host with a little of the guest weren't counted.", "The formation energy depends only on the difference between the two chemical potentials, and other pairs may give the same.", "The potentials depend on a compound of which our lists have no measured structure. If it isn't really so stable, the defect would usually cost less."], "on HSE06": ["Our DFT code then relaxed the perfect cell and six of the defect's structures in HSE06, on the same lattice. The perfect cell's atoms moved by up to 0.01 Å, which gained 0.02 eV, and the defect's structures were given the same moves beforehand. The valence-band top and the gap of 3.73 eV are HSE06's by our DFT code for the crystal's own cell, whose atoms were relaxed likewise, but on a k-mesh and with its symmetry kept. That widened the gap by 0.02 eV.", "At each structure's end our DFT code searched for a lower electronic state, with the net spin free. The atoms were held in that search, so it can miss a state that is lower only once they have moved. For the states that count it found none more than 0.03 eV lower.", "With r²SCAN, VASP also relaxed the states that are stable or nearly so in a larger supercell, of 144 atoms whose images lie 12.4 Å apart, and corrected them likewise. That changed their energies by +0.16 eV at +2, −0.02 eV at +1 and −0.01 eV at 0. HSE06 wasn't run in that cell, and its energies at those charges are given the same changes. Any other charge takes the change of the nearest one that was repeated without a trapped carrier. Where its own hole is spread and not trapped, that state takes the change of the one without it.", "As the Fermi level rises through the gap, the defect's charge goes from +1 to 0. (+1/0) lies 0.51 eV above the valence-band top and 3.22 eV below the conduction-band bottom. No negative state was found to be stable in the gap.", "Counting from the valence-band top, the study from r²SCAN's energies, in HSE06's gap of 3.71 eV on r²SCAN's structure, has (+1/0) at 0.63 eV. That study's energy at a charge of +1 isn't plain r²SCAN's, whose self-interaction tends to spread a carrier. The trapped hole's energy is taken from its orbital, as calculated in the same structure without that carrier.", "At a charge of 0, it has 4 N at 2.22 to 2.32 Å, where Y had 4 N at 2.12 to 2.21 Å. At a charge of +1, with one unpaired electron and 57% of the atoms' spin on one N, it has 4 N at 2.19 to 2.35 Å, where Y had 4 N at 2.12 to 2.21 Å.", "At a charge of +2 it can rearrange, but the best such structure that was found misses being stable by 0.60 eV where it comes nearest: it has 4 N at 2.21 to 2.36 Å, where Y had 4 N at 2.12 to 2.21 Å, and lies 0.3 Å off the site, and one N atom has moved 1.1 Å off its site, and two N have formed a bond of 1.56 Å.", "The defect's own relaxation in HSE06 gained 0.03 eV at +2, 0.03 eV at +1, 0.01 eV at 0, 0.04 eV at −1 and 0.01 eV at −2. With self-interaction taken out, the study in r²SCAN traps a hole 0.63 eV from the valence-band top, at a charge of +1. Methods can differ by half an eV or more on such a carrier, even on one structure.", "At a charge of +1 the defect can capture an electron from the conduction-band bottom, which frees 3.22 eV. The atoms then move, by 2.4 amu^½ Å in mass-weighted distance, and give 0.84 eV to phonons, so the emission peaks at 2.38 eV. Of that relaxation, 0.18 eV is the correction for the cell's size, mostly for the ions' polarisation beyond it. The motion and its forces are only those within the cell. By the forces that set off that motion, the phonons' mean energy is 68 meV, and so the Huang–Rhys factor is 12. That makes the band 0.57 eV wide at half its height in the cold, and 0.61 eV at 300 K. The two states' parabolas cross 1.7 eV up, which is the classical barrier to capture without light. Any error in HSE06's gap passes into these energies. Stiff modes rule the phonons' mean energy, so the Huang–Rhys factor is a lower bound. This hybrid's light, as it's calculated here, wasn't checked against measurement.", "Where La has a partly filled d or f shell, its levels are less sure, since its starting structures and spins come from semilocal functionals, and a hybrid too can misplace such a shell.", "HSE06 often makes so wide a gap too narrow, by a few tenths of an eV or, in the widest, by over 2 eV, so levels may lie further from one edge or both than is given, and one just inside the true gap may be missed.", "The search can miss holes that are trapped on separate anions, and the hybrid was given a further start for them only where its notes say so, on one choice of atoms. So a state with several holes may lie lower than any here, by some tenths of an eV or more, which would move or add levels on the valence band's side."], "on DD-RSH-CAM": ["Our DFT code then relaxed the perfect cell and six of the defect's structures in DD-RSH-CAM, on the same lattice. The perfect cell's atoms moved by up to 0.01 Å, which gained 0.03 eV, and the defect's structures were given the same moves beforehand. The valence-band top and the gap of 4.26 eV are DD-RSH-CAM's by our DFT code for the crystal's own cell, whose atoms were relaxed likewise, but on a k-mesh and with its symmetry kept. That widened the gap by 0.04 eV. DD-RSH-CAM's share of exact exchange falls from 100% at short range to 20% at long range, which is the inverse of the crystal's electronic permittivity, and is half way between at 0.3 Å.", "At each structure's end our DFT code searched for a lower electronic state, with the net spin free. The atoms were held in that search, so it can miss a state that is lower only once they have moved. For the states that count it found none more than 0.03 eV lower.", "With r²SCAN, VASP also relaxed the states that are stable or nearly so in a larger supercell, of 144 atoms whose images lie 12.4 Å apart, and corrected them likewise. That changed their energies by +0.16 eV at +2, −0.02 eV at +1 and −0.01 eV at 0. DD-RSH-CAM wasn't run in that cell, and its energies at those charges are given the same changes. Any other charge takes the change of the nearest one that was repeated without a trapped carrier. Where its own hole is spread and not trapped, that state takes the change of the one without it.", "No negative state was found to be stable in the gap.", "Counting from the valence-band top, the study from r²SCAN's energies, in HSE06's gap of 3.7 eV, has (+1/0) at 0.63 eV. That puts (+1/0) 3.08 eV below HSE06's conduction-band bottom. That study's energy at a charge of +1 isn't plain r²SCAN's, whose self-interaction tends to spread a carrier. The trapped hole's energy is taken from its orbital, as calculated in the same structure without that carrier.", "At a charge of 0, it has 4 N at 2.22 to 2.33 Å, where Y had 4 N at 2.12 to 2.21 Å. At a charge of +1, with one unpaired electron and 62% of the atoms' spin on one N, it has 4 N at 2.19 to 2.32 Å, where Y had 4 N at 2.12 to 2.21 Å.", "At a charge of +2 it can rearrange, but the best such structure that was found misses being stable by 0.16 eV where it comes nearest: it has 4 N at 2.21 to 2.35 Å, where Y had 4 N at 2.12 to 2.21 Å, and lies 0.3 Å off the site, and one N atom has moved 1.1 Å off its site, and two N have formed a bond of 1.55 Å.", "The defect's own relaxation in DD-RSH-CAM gained 0.06 eV at +2, 0.05 eV at +1, 0.02 eV at 0, 0.01 eV at −1 and 0.01 eV at −2. With self-interaction taken out, the study in r²SCAN traps a hole 0.63 eV from the valence-band top, at a charge of +1. Methods can differ by half an eV or more on such a carrier, even on one structure.", "Of that relaxation, 0.19 eV is the correction for the cell's size, mostly for the ions' polarisation beyond it. The motion and its forces are only those within the cell. By the forces that set off that motion, the phonons' mean energy is 68 meV, and so the Huang–Rhys factor is 12. That makes the band 0.54 eV wide at half its height in the cold, and 0.58 eV at 300 K. The two states' parabolas cross 2.0 eV up, which is the classical barrier to capture without light. Any error in DD-RSH-CAM's gap passes into these energies. Stiff modes rule the phonons' mean energy, so the Huang–Rhys factor is a lower bound. This hybrid's light, as it's calculated here, wasn't checked against measurement.", "Where La has a partly filled d or f shell, its levels are less sure, since its starting structures and spins come from semilocal functionals, and a hybrid too can misplace such a shell.", "The search can miss holes that are trapped on separate anions, and the hybrid was given a further start for them only where its notes say so, on one choice of atoms. So a state with several holes may lie lower than any here, by some tenths of an eV or more, which would move or add levels on the valence band's side."]}, "run_times": ["HSE06 single point, with a search for lower states, in our DFT code, 2 runs (72 atoms): 175 to 177 s each on 8 vCPUs (AMD EPYC, Intel Xeon).", "HSE06 relaxation, with a search for lower states, in our DFT code, 7 runs (72 atoms): 117 to 1,632 s each on 8 vCPUs (AMD EPYC, Intel Xeon).", "HSE06 band edges of the host in our DFT code (8 atoms): 15 s on 16 vCPUs (AMD EPYC).", "HSE06 relaxation of the host's own cell in our DFT code (8 atoms): 34 s on 8 vCPUs (AMD EPYC).", "HSE06 band edges of the host in our DFT code (8 atoms): 35 s on 8 vCPUs (Intel Xeon).", "DD-RSH-CAM single point, with a search for lower states, in our DFT code, 2 runs (72 atoms): 229 to 261 s each on 8 vCPUs (AMD EPYC).", "DD-RSH-CAM relaxation, with a search for lower states, in our DFT code, 7 runs (72 atoms): 179 to 2,166 s each on 8 vCPUs (AMD EPYC, Intel Xeon).", "DD-RSH-CAM band edges of the host in our DFT code (8 atoms): 25 s on 16 vCPUs (AMD EPYC).", "DD-RSH-CAM relaxation of the host's own cell in our DFT code (8 atoms): 42 s on 8 vCPUs (AMD EPYC).", "DD-RSH-CAM band edges of the host in our DFT code (8 atoms): 39 s on 8 vCPUs (AMD EPYC).", "HSE06 single point of a reference in our DFT code, 2 runs (2 to 4 atoms): 66 to 67 s each on 8 vCPUs (AMD EPYC, Intel Xeon).", "r²SCAN single point, with a search for lower states, in our DFT code, 3 runs (72 atoms): 29 to 108 s each on 8 vCPUs (AMD EPYC, Intel Xeon).", "r²SCAN single point of a reference in our DFT code, 2 runs (2 to 4 atoms): 10 to 13 s each on 8 vCPUs (Intel Xeon)."]}